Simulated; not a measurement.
{"formula": "LaIrPdGe2", "space_group": "P4/nmm", "property": "band gap", "method": {"name": "HSE06, without phonons or spin–orbit coupling", "program": "dft", "known_error": "In our tests HSE06 closed several narrow gaps, of up to 0.3 eV, and an optical one of 0.75 eV. A zero can also be false where the real crystal has a lower symmetry."}, "structure": {"origin_choice": 2, "cell": {"a": 4.405, "c": 9.892}, "sites": [["La", "2c", 0.25, 0.25, 0.2574], ["Ir", "2c", 0.25, 0.25, 0.6223], ["Pd", "2a", 0.75, 0.25, 0], ["Ge", "2b", 0.75, 0.25, 0.5], ["Ge", "2c", 0.25, 0.25, 0.8681]], "relaxed_in": "r²SCAN", "starting_structure": "a calculated one from the Open Quantum Materials Database"}, "values": {"band_gap_eV": 0.0, "band_gap_with_spin_orbit_eV": null}, "ground_state": {"method": "r²SCAN", "program": "dft", "energy_above_hull_meV_per_atom": 0, "band_gap_eV": 0.0, "band_gap_with_spin_orbit_eV": 0.0, "magnetic_order": "none"}, "notes_on_the_results": {"notes": ["HSE06 with spin–orbit coupling wasn't run, since so plain a metal would have no gap with it either."]}, "run_times": {"this_property": ["HSE06 single point with band energies (10 atoms, 72 k-points, bands at 6 k-points): 28 s on 16 vCPUs (AMD EPYC)."]}}